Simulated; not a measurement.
{"formula": "LaAlO3", "space_group": "R-3c", "property": "point defect", "of": {"defect": "Sm on La's site"}, "method": {"name": "HSE06 supercell at one k-point, with the atoms relaxed from where r²SCAN left them after a search in PBEsol, and corrected for its size, with the 4f electrons of Sm held in the core, as many as Sm³⁺ has", "program": "VASP 6.6.1, with our DFT code for the band gap and the permittivities, and pydefect 0.10.1 for the correction", "known_error": "This sort of defect wasn't checked systematically, but donors' levels deeper than 0.1 eV were 0.3 eV from measured ones on average, and anion vacancies' 0.5 eV; any level at which the 4f shell of Sm gains or loses an electron is missing, and so is any charge that needs one; those tests had no relaxation in the hybrid."}, "notes": ["Charges from +2 to −2 were calculated, in a supercell of 80 atoms whose images lie 10.7 Å apart. There, at one mean-value k-point, away from Γ, VASP relaxed 23 defect structures with PBEsol, and then, with r²SCAN, the best at each charge that the defect held. A relaxation stops, often at its first step in the second functional, once it is predicted to gain under 4 meV more in the first or 8 meV in the second, and that gain is counted. One that runs out of steps may have up to 50 meV left. The size correction (after Kumagai and Oba) uses a static permittivity of 26 to 29 by axis.", "An electron that might trap itself beside it wasn't sought.", "The remaining notes are on the crystal's structure and ground state.", "The gap in r²SCAN is typically 20 to 30% too narrow, by our tests."], "caution": "Some of these results are doubtful; see the notes after them.", "structure": {"cell": {"a": 5.368, "c": 13.11}, "sites": [["La", "6a", 0, 0, 0.25], ["Al", "6b", 0, 0, 0], ["O", "18e", 0.4704, 0, 0.25]], "relaxed_in": "r²SCAN", "starting_structure": "a measured one from the Crystallography Open Database"}, "values": {"stable_charges": null, "transition_levels": null}, "ground_state": {"method": "r²SCAN", "program": "our DFT code", "energy_above_hull_meV_per_atom": 0, "magnetic_order": "none"}, "notes_on_the_results": {"notes": ["VASP then relaxed the perfect cell and three of the defect's structures in HSE06, on the same lattice. The perfect cell's atoms moved by up to 0.03 Å, which gained 0.05 eV, and the defect's structures were given the same moves beforehand. The valence-band top is the perfect cell's highest level, moved by r²SCAN's step from its k-point to the true top. The gap of 5.43 eV is HSE06's by our DFT code on r²SCAN's structure, plus the 0.12 eV by which relaxing widened it at the cell's k-point.", "With r²SCAN, VASP also ran the states that are stable or nearly so in a larger supercell, of 200 atoms whose images lie 14.2 Å apart, but not every run there finished and came to rest. So they all keep the first cell's energies.", "Its levels in HSE06 aren't settled, since the study in r²SCAN, with self-interaction taken out, traps a hole on it, and the hybrid binds it less than that study does, and by under 0.6 eV if at all, starting from a structure from that study.", "Counting from the valence-band top, the study from r²SCAN's energies, in HSE06's gap of 5.31 eV on r²SCAN's structure, has (+1/0) at 0.41 eV. That study's energy at a charge of +1 isn't plain r²SCAN's, whose self-interaction tends to spread a carrier. The trapped hole's energy is taken from its orbital, as calculated in the same structure without that carrier. Not all of that study's levels are settled.", "These further numbers aren't settled. By HSE06's own states, at +2, +1 and 0, the metastable (+1/0) lies 0.09 eV above the valence-band top, and (+2/0) lies 0.19 eV above the valence-band top."]}, "run_times": {"this_property": ["Our DFT code, r²SCAN single point (10 atoms, 108 k-points): 4 s on 4 vCPUs (AMD EPYC).", "Our DFT code, HSE06 single point with band energies (10 atoms, 4×4×4 k-mesh, bands at 1 k-point): 13 s on 16 vCPUs (AMD EPYC).", "Our DFT code, r²SCAN single point with band energies (10 atoms, 6×6×6 k-mesh, bands at 4 k-points): 5 s on 4 vCPUs (AMD EPYC).", "Our DFT code, r²SCAN DFPT Γ-point phonons, permittivity and Born charges with their ground state (10 atoms, 108 k-points, further k-points of its own for the field's response): 20 s on 16 vCPUs (Intel Xeon).", "pydefect, finite-size charge corrections, 31 runs: 2 to 5 s each on 4 vCPUs, summing to 86 s.", "Its runs, timed or not, include those on the perfect crystal, and the semilocal search for the defect's structures."]}}